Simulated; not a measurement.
{"formula": "Ru2VGe", "space_group": "Fm-3m", "property": "relaxed structure and ground state", "method": {"name": "PBE0", "program": "dft", "in_general": "The crystal is relaxed with density functional theory in a plane-wave PAW code, using PBE0, a hybrid functional with a quarter of exact exchange, with spin. DFT starts from a learned potential's guess (PET-MAD or PET-OMat) where that lies near the starting structure, and from the starting structure too where the guess goes far. A few collinear magnetic orders are tried wherever a moment survives, and the relaxation keeps the starting symmetry unless such an order lowers it. All this is at 0 K, for perfectly ordered crystals, without zero-point energy, spin–orbit coupling, a Hubbard U or long-range dispersion forces. Here r²SCAN relaxes each crystal first and searches its magnetic orders. PBE0 then relaxes it again on a coarser k-mesh, and its energy is corrected to the usual mesh by the change that r²SCAN shows between the two. In HSE06, where we tested it, that leaves an error of about 2 meV per atom in an insulator, and up to 20 in a metal. Where both functionals give a crystal no moments and a gap of over 0.15 eV, and r²SCAN shows that the coarser mesh displaces its structure, that is corrected in the same way."}, "caution": "Some of these results are doubtful; see the notes after them.", "values": {"volume_Å3_per_atom": 13.28, "density_g_per_cm3": 10.19, "band_gap_eV": 0.58, "least_direct_gap_eV": 1.5, "magnetic_order": "antiferromagnetic", "net_spin_moment_μB_per_formula_unit": 0.0, "largest_atomic_spin_moment_μB": 1.09}, "structure": {"cell": {"a": 5.967}, "sites": [["Ru", "8c", 0.25, 0.25, 0.25], ["V", "4a", 0, 0, 0], ["Ge", "4b", 0.5, 0.5, 0.5]], "relaxed_in": "PBE0", "starting_structure": "a calculated one from the Materials Project", "before_relaxation": {"space_group": "Fm-3m", "cell": {"a": 5.99}, "sites": [["Ru", "8c", 0.25, 0.25, 0.25], ["V", "4a", 0, 0, 0], ["Ge", "4b", 0.5, 0.5, 0.5]]}}, "notes_on_the_results": {"notes": ["Relaxed Ru₂VGe: space group Fm-3m, 4 atoms in the primitive cell, 13.28 Å³ per atom, 10.19 g/cm³", "Neighbours: Ru has 4 V at 2.58 Å, 4 Ge at 2.58 Å and 6 Ru at 2.98 Å. V has 8 Ru at 2.58 Å and 6 Ge at 2.98 Å. Ge has 8 Ru at 2.58 Å and 6 V at 2.98 Å.", "Formation energy: −0.756 eV per atom, from hcp Ru (space group P6_3/mmc), bcc V (space group Im-3m) and Ge (space group Fd-3m).", "Magnetism: antiferromagnetic, with no net moment. Spins are opposed in 2/3 of the V–V pairs at 4.22 Å and in none at 5.97 Å. The spins form alternating (100) layers, 3.0 Å apart. The moments within atomic spheres, whose radii are about 0.4 of each atom's shortest bond and so grow with it, are V ±1.09 μB. r²SCAN searched the magnetic orders from six collinear starts, and its best with opposed spins was then relaxed in PBE0, as were parallel spins. In PBE0 it lies 455 meV per V below them, give or take 80 on these k-meshes. So that difference isn't given as the energy between orders. In r²SCAN itself, the best order with opposed spins lies 3.9 meV per V above parallel spins.", "PBE0 began from r²SCAN's result, and ran on a coarser k-mesh. r²SCAN makes this crystal a metal, unlike PBE0, so it can't correct the energy for that mesh, which may leave it off by a few meV per atom.", "r²SCAN had relaxed the crystal to 13.38 Å³ per atom.", "Band gap (PBE0): 0.58 eV, indirect. The least direct gap is 1.50 eV. That is in the zone of the magnetic cell, which is twice as large as the crystal's primitive cell and folds its bands. On this structure r²SCAN has no gap."]}, "run_times": {"this_calculation": ["The learned potential PET-OMat, first guess at the structure, which DFT may not use (4 atoms): 8 s on 4 vCPUs (Intel Xeon).", "r²SCAN single point, 12 runs: from 4 s (4 atoms, 6×6×6 k-mesh, spin-polarised) to 21 s (16 atoms, 216 k-points, spin-polarised, light settings) on 4 vCPUs (AMD EPYC), summing to 2.0 min.", "r²SCAN single point (8 atoms, 2,048 k-points, spin-polarised): 13 s on 16 vCPUs (AMD EPYC).", "r²SCAN relaxation (4 atoms, 9×9×9 k-mesh, spin-polarised, 5 steps): 6 s on 4 vCPUs (AMD EPYC).", "r²SCAN relaxation, 2 runs (spin-polarised): 7 s (4 atoms, 16×16×16 k-mesh, 3 steps) and 18 s (8 atoms, 2,048 k-points, 4 steps) on 16 vCPUs (AMD EPYC).", "PBE0 single point, 4 runs (spin-polarised): from 62 s (4 atoms, 432 k-points) to 5.2 min (8 atoms, 216 k-points) on 16 vCPUs, summing to 11 min.", "PBE0 single point, 2 runs (8 atoms, spin-polarised): 34 s (245 k-points) and 44 s (216 k-points) on 16 vCPUs (AMD EPYC).", "PBE0 relaxation (8 atoms, 216 k-points, spin-polarised, 4 steps): 2.7 min on 16 vCPUs (AMD EPYC).", "PBE0 relaxation (4 atoms, 432 k-points, spin-polarised, 4 steps): 4.8 min on 16 vCPUs (AMD EPYC).", "r²SCAN single point with band energies (8 atoms, 810 k-points, bands at 207 k-points, spin-polarised): 14 s on 16 vCPUs (AMD EPYC).", "PBE0 single point with band energies (8 atoms, 245 k-points, bands at 6 k-points, spin-polarised): 59 s on 16 vCPUs (AMD EPYC).", "Together these used 5.8 vCPU-hours."]}}